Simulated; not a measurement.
{"formula": "LaRu2Ge2B", "space_group": "P4/mmm", "property": "orbital make-up of the electronic states", "method": {"name": "r²SCAN, with Löwdin's projections of the states", "program": "our DFT code", "known_error": "In our tests on 61 crystals, our DFT code and VASP agreed within 0.05 eV on a centre and 1 point on a share nine times in ten, but another choice of orbitals often changes a share by 10 to 60% of itself, and typically moves a centre by 0.1 eV, or by 0.3 for an early metal's d and 0.7 for a metal's p."}, "notes": ["Our DFT code projects the states on free atoms' orbitals, made orthogonal by Löwdin's method, and our own script averages over energy, so counts and shares are approximate.", "A shell's centre is the mean energy of the middle 80% of its filled states, over all its element's atoms, and its marks are the means around their 10% and 90% points. Its count includes its share of the bonds, so a formally empty shell has one too.", "Energies are from the Fermi level, and states are counted down to −12 eV, or −17 for La 5d, Ge 4s, Ge 4p and B 2p. A shell may have gaps between its marks, so its centre is a mean and needn't be a level. Weight in a distant band can pull a mark far out, and the centre too.", "Densities of states are of both spins, and are converged to about 5%, except beside narrow peaks and in dips. Those at the Fermi level are averaged over about 0.1 eV, so beside a steep edge they take in its tail.", "The rest of the states lies in shells that aren't named, such as most elements' outer s, or in no orbital, as between the atoms. Most metals' empty p shells aren't projected on, so their neighbours' counts and shares take in part of that weight.", "The d shell of La is wide enough to take in part of the neighbours' states, so its weight in the filled states and at the Fermi level can be too high.", "The f shell of La is empty in the free atom, so its count is mixed in from other states, and its weight in the filled states and at the Fermi level depends much on the projection."], "structure": {"cell": {"a": 4.182, "c": 5.617}, "sites": [["La", "1a", 0, 0, 0], ["Ru", "2e", 0, 0.5, 0.5], ["Ge", "2h", 0.5, 0.5, 0.228], ["B", "1b", 0, 0, 0.5]], "relaxed_in": "r²SCAN", "starting_structure": "a calculated one from the Alexandria database"}, "values": {"filled_shells": {"La 5d": {"electrons_per_atom": 2.2, "centre_eV": -3.22, "lower_mark_eV": -9.0, "upper_mark_eV": -0.3}, "La 4f": {"electrons_per_atom": 0.2, "centre_eV": -2.24, "lower_mark_eV": -6.2, "upper_mark_eV": -0.3}, "Ru 4d": {"electrons_per_atom": 7.3, "centre_eV": -3.28, "lower_mark_eV": -6.4, "upper_mark_eV": -1.1}, "Ge 4s": {"electrons_per_atom": 1.3, "centre_eV": -9.53, "lower_mark_eV": -11.0, "upper_mark_eV": -5.9}, "Ge 4p": {"electrons_per_atom": 2.6, "centre_eV": -3.75, "lower_mark_eV": -7.1, "upper_mark_eV": -1.3}, "B 2p": {"electrons_per_atom": 2.1, "centre_eV": -4.46, "lower_mark_eV": -6.6, "upper_mark_eV": -2.3}}, "states_at_the_fermi_level_per_eV_per_atom": 0.43, "mean_states_per_eV_per_atom_in_ranges_from_the_fermi_level": {"−1.5 to 0 eV": 0.43, "−0.3 to 0 eV": 0.48, "0 to 0.3 eV": 0.44, "0 to 1.5 eV": 0.64}, "shares_at_the_fermi_level_percent": {"Ru 4d": 37, "La 5d": 25, "Ge 4p": 18, "B 2p": 9, "La 4f": 4, "Ge 4s": 2, "the rest": 5}, "states_at_the_fermi_level_per_eV_per_atom_of_its_element": {"La 5d": 0.64, "La 4f": 0.11, "Ru 4d": 0.47, "Ge 4s": 0.032, "Ge 4p": 0.23, "B 2p": 0.23}}, "ground_state": {"method": "r²SCAN", "program": "our DFT code", "energy_above_hull_meV_per_atom": 69, "magnetic_order": "none"}, "notes_on_the_results": {"notes": ["Within 1.5 eV of the Fermi level the density of states, per eV and atom and averaged over about 0.1 eV, is highest (1.02) at +0.80 eV. It stays above half of that from +0.28 to +1.43 eV. Within 1.5 eV of the Fermi level it is lowest (0.16) at −0.80 eV."]}, "run_times": {"this_property": ["Our DFT code, r²SCAN single point with density of states (6 atoms, 567 k-points, 3,072-point k-mesh for the density of states): 30 s on 4 vCPUs (AMD EPYC)."]}}